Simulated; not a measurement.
{"formula": "BaLa2In2O7", "space_group": "P4_2/mnm", "property": "point defect", "of": {"defect": "La on Ba's site"}, "method": {"name": "HSE06 supercell at one k-point, with the atoms held where r²SCAN left them after a search in PBEsol, and corrected for its size", "program": "VASP 6.6.1, with our DFT code for the band gap and the permittivities, and pydefect 0.10.1 for the correction"}, "notes": ["Charges from +1 to −1 were calculated, in a supercell of 96 atoms whose images lie 8.4 Å apart. There, at one mean-value k-point, away from Γ, VASP relaxed eleven defect structures with PBEsol, and then, with r²SCAN, the best at each charge that the defect held. A relaxation stops, often at its first step in the second functional, once it is predicted to gain under 4 meV more in the first or 8 meV in the second, and that gain is counted. One that runs out of steps may have up to 50 meV left. The size correction (after Kumagai and Oba) uses a static permittivity of 22.", "Where La has a partly filled d or f shell, its levels are less sure, since its structures and spins come from semilocal functionals, and a hybrid too can misplace such a shell.", "Only the nearest neighbours are listed, so longer bonds may be left out.", "The remaining notes are on the crystal's structure and ground state.", "The gap in r²SCAN is typically 20 to 30% too narrow, by our tests."], "caution": "Some of these results are doubtful; see the notes after them.", "structure": {"cell": {"a": 5.942, "c": 20.798}, "sites": [["Ba", "4f", 0.2421, 0.2421, 0], ["La", "8j", 0.2257, 0.2257, 0.1846], ["In", "8j", 0.2424, 0.2424, 0.3989], ["O", "4e", 0, 0, 0.0914], ["O", "4e", 0, 0, 0.3679], ["O", "4g", 0.2969, 0.7031, 0], ["O", "8h", 0, 0.5, 0.1131], ["O", "8j", 0.3136, 0.3136, 0.29]], "relaxed_in": "r²SCAN", "starting_structure": "a measured one from the Crystallography Open Database"}, "values": {"host_band_gap_eV": 4.08, "stable_charges": [1, 0], "transition_levels": [{"charges": "+1/0", "above_valence_band_eV": 4.07, "below_conduction_band_eV": 0.01, "kind": "shallow donor"}]}, "ground_state": {"method": "r²SCAN", "program": "our DFT code", "energy_above_hull_meV_per_atom": 0, "magnetic_order": "none"}, "notes_on_the_results": {"notes": ["VASP then ran HSE06 on two of the defect's structures and on the perfect cell, with the atoms held. Those are the states that were stable in r²SCAN or might become so, with any other spin that lay lowest in PBEsol but that neither of the two could hold, and the hybrid hasn't tested any other charge. The valence-band top is the perfect cell's highest level, moved by r²SCAN's step from its k-point to the true top, and the gap of 4.1 eV is HSE06's by our DFT code.", "As the Fermi level rises through the gap, the defect's charge goes from +1 to 0. (+1/0) is shallow: no deeper state of its electron was found, and a hydrogen-like model with a calculated band mass of 0.42 free-electron masses binds it by roughly 0.011 eV. No negative state was found to be stable in the gap.", "Counting from the valence-band top, the study from r²SCAN's energies, in the same gap, has (+1/0) shallow, about 0.011 eV from the conduction-band bottom by a hydrogen-like model.", "At a charge of +1, it has 10 O at 2.41 to 3.35 Å, where Ba had 10 O at 2.76 to 3.22 Å.", "A shallow level's depth isn't the hybrid's own, since the model takes its mass and permittivity from the study in r²SCAN. HSE06 often makes so wide a gap too narrow, by a few tenths of an eV or, in the widest, by over 2 eV, so levels may lie further from one edge or both than is given, and one just inside the true gap may be missed."], "on_the_method": {"known_error": "This sort of defect wasn't checked systematically, but donors' levels deeper than 0.1 eV were 0.3 eV from measured ones on average, and anion vacancies' 0.5 eV."}}, "run_times": {"this_property": ["Our DFT code, r²SCAN single point (48 atoms, 16 k-points): 24 s on 4 vCPUs (AMD EPYC).", "Our DFT code, HSE06 single point with band energies (48 atoms, 16 k-points, bands at 1 k-point): 5.1 min on 32 vCPUs (AMD EPYC).", "Our DFT code, r²SCAN single point with band energies (48 atoms, 36 k-points, bands at 4 k-points): 16 s on 16 vCPUs (AMD EPYC).", "Our DFT code, r²SCAN DFPT Γ-point phonons, permittivity and Born charges with their ground state (48 atoms, 16 k-points, further k-points of its own for the field's response): 3.8 min on 16 vCPUs (AMD EPYC).", "pydefect, finite-size charge corrections, 16 runs: 2 to 4 s each on 4 vCPUs, summing to 42 s.", "Its runs, timed or not, include those on the perfect crystal, and the semilocal search for the defect's structures."]}}